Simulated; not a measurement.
{"formula": "NaTlNpCl5", "space_group": "C2/c", "property": "effective masses", "method": {"name": "r²SCAN+rVV10 without spin–orbit coupling or phonons, as the bare bands' conductivity masses, averaged over each edge's carriers at 300 K", "program": "The DFT code and BoltzTraP2 26.3.1"}, "notes": ["A carrier's mass is the harmonic mean over directions.", "The distance to the next band is the least at one k-point, among the states within 0.1 eV of the edge.", "A density-of-states mass is that of one band with both spins which would hold as many carriers.", "The moments are held in their order, which a real crystal may have lost at 300 K. Another order, even of nearly the same energy, can halve or double a heavy mass.", "Values are capped at 50 mₑ. A heavier mass is only rough, and the interpolation's noise can make it far too light.", "In reality an actinide's 5f bands are much changed by spin–orbit coupling and by correlation, which are left out, so the figures for any edge that is made of them are only a rough guide.", "Coordinates of k are in the reciprocal axes of the conventional cell.", "The remaining notes are on the crystal's structure and ground state.", "A partly filled 5f shell has several states in r²SCAN, and a calculation can end in one that is up to 0.1 eV per atom above the lowest, with another gap and another ranking of the magnetic orders.", "The ground state's moments on neptunium are the spins alone, without the orbital moments that spin–orbit coupling brings. The real moments on neptunium, and their order, may be quite different, or they may vanish.", "r²SCAN puts the filled 5f levels of neptunium too high and the empty ones too low, so the real gap may be much wider than r²SCAN's, as it was by 1.5 to 2 eV in our tests of three dioxides.", "With spin–orbit coupling a gap in r²SCAN+rVV10 is usually too narrow, so it needn't be nearer the real one than the gap without.", "r²SCAN+rVV10 can choose the wrong magnetic order, or give one to a crystal that really has none."], "caution": "Some of these results are doubtful; see the notes after them.", "structure": {"cell": {"a": 8.56, "b": 12.49, "c": 9.682, "beta": 106.62}, "sites": [["Na", "4e", 0, 0.3287, 0.25], ["Tl", "4e", 0, 0.6345, 0.25], ["Np", "4a", 0, 0, 0], ["Cl", "4e", 0, 0.8937, 0.25], ["Cl", "8f", 0.1331, 0.1883, 0.1179], ["Cl", "8f", 0.1858, 0.4374, 0.4756]], "relaxed_in": "r²SCAN+rVV10", "starting_structure": "a calculated one from the Alexandria database"}, "values": {"electron_mass_mₑ": "over 50", "electron_masses_by_direction_mₑ": {"at 2° from c": 41, "at 2° from the normal to the bc plane": "over 50", "along b": "over 50"}, "electron_density_of_states_mass_mₑ": 15, "effective_density_of_conduction_states_at_300_K_per_cm3": 1.5e+21, "conduction_bottom_at": "near k = (0.26, 0, −0.17)", "distance_to_the_next_conduction_band_of_its_spin_eV": 0.0, "distance_to_the_conduction_bottom_of_the_other_spin_eV": 0.66, "hole_mass_mₑ": 13, "hole_masses_by_direction_mₑ": {"at 4° from c": 5.2, "at 4° from the normal to the bc plane": 34, "along b": "over 50"}, "hole_density_of_states_mass_mₑ": 6.7, "effective_density_of_valence_states_at_300_K_per_cm3": 4.3e+20, "valence_top_at": "Γ", "distance_to_the_next_valence_band_of_its_spin_eV": 0.0, "distance_to_the_valence_top_of_the_other_spin_eV": 2.33}, "ground_state": {"method": "r²SCAN+rVV10", "program": "dft", "energy_above_hull_meV_per_atom": 100, "magnetic_order": "ferromagnetic", "kind_of_order_is_decided_in_this_method": false}, "notes_on_the_results": {"notes": ["The conduction band comes within 0.02 eV of its bottom at Γ too.", "Electrons, whose edge lies at a point near k = (0.26, 0, −0.17): 41.3 mₑ at 2° from c, 110 at 2° from the normal to the bc plane and 230 along b, with a harmonic mean of 80. Their band comes within 0.02 eV of that edge at Γ, where the gap counts as direct. Their density-of-states mass, that of one band with both spins which would hold as many carriers as all their valleys do, is 15.2 mₑ. At the edge's own wavevector, the next band of its spin lies 0.05 eV higher. Among the states within 0.1 eV of the edge, that vertical distance falls to zero. The other spin's edge lies about 0.66 eV higher.", "Holes, whose edge lies at Γ: 5.23 mₑ at 4° from c, 33.8 at 4° from the normal to the bc plane and 210 along b, with a harmonic mean of 13.3. Their density-of-states mass, that of one band with both spins which would hold as many carriers as all their valleys do, is 6.67 mₑ. At the edge's own wavevector, the next band of its spin lies 0.09 eV lower. Among the states within 0.1 eV of the edge, that vertical distance falls to zero. The other spin's edge lies about 2.33 eV lower.", "HSE06 puts the conduction bottom near k = (0.27, 0.06, −0.18), so the electrons' masses may differ from these.", "The gap of these bands, 1.77 eV, is well under HSE06's, 3.58, so their edges may be other states than the real ones, or have other shapes.", "The remaining notes are on the crystal's structure and ground state.", "The magnetic order is undecided, since the lowest states are too close to rank with confidence."], "on_the_method": {"known_error": "We have no test on magnets or on bands as narrow as its electrons' and holes', whose masses depend strongly on the functional, and whose real carriers often hop as small polarons."}}, "run_times": {"this_property": ["r²SCAN+rVV10 single point with band energies, 6 runs (16 atoms, 96 k-points, spin-polarised): from 2.3 min (bands at 39 k-points) to 6.5 min (bands at 320 k-points) on 16 vCPUs (Intel Xeon), summing to 25 min.", "BoltzTraP2, band interpolation and Boltzmann transport (16 atoms, 14 bands, 247 irreducible k-points): 5 s on 4 vCPUs (AMD EPYC).", "Together these used 6.6 vCPU-hours."]}}